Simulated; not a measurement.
{"formula": "PuOF", "space_group": "P4/nmm", "property": "relaxed structure and formation energy", "method": {"name": "r²SCAN", "program": "dft", "known_error": "On compounds of Pa to Cm in our tests, with or without rVV10, it missed over 50 measured formation enthalpies by 0.07 to 0.08 eV per atom and 147 volumes by 2.2% on average."}, "notes": ["A learned potential took the relaxation's first steps, and DFT finished it. No distortion of lower symmetry was looked for, except any that an order of spins or orbitals brings, so the crystal may be unstable against one.", "The values with spin–orbit coupling rest on a further run, with no atom moved and the spins started along c. All the others leave it out. With Pa to Cm we haven't tested the coupling's effect on the formation energy against measurement, and it can differ much between functionals and between programs.", "The hull is built from a list of measured and predicted phases of these elements, in the same method. Most of those were relaxed by a learned potential and then loosely by DFT, which in a few left the potential's cell as it was.", "In our tests the cohesive energies of Th to Cm missed by up to 1 eV per atom.", "The density takes Pu's mass number as 244.", "The formation energy is relative to distorted δ-Pu (not its usual form, antiferromagnetic in r²SCAN, unlike the real metal), O₂ molecules and F₂ molecules.", "A partly filled 5f shell has several states in r²SCAN, and a calculation can end in one that is up to 0.1 eV per atom above the lowest, with another gap and another ranking of the magnetic orders.", "The moments on plutonium are the spins alone, without the orbital moment, which opposes the spin and is usually as large or larger. The real moments on plutonium, and their order, may be quite different, or they may vanish. With five 5f electrons plutonium's real moment is about 1 μB at most, and with six it is zero, so a larger spin here doesn't mean a larger real moment.", "Plutonium has no stable isotope, so this crystal is radioactive.", "r²SCAN can choose the wrong magnetic order, or give one to a crystal that really has none."], "caution": "Some of these results are doubtful; see the notes after them.", "structure": {"origin_choice": 2, "cell": {"a": 3.975, "c": 5.724}, "sites": [["Pu", "2c", 0.25, 0.25, 0.2158], ["O", "2a", 0.75, 0.25, 0], ["F", "2b", 0.75, 0.25, 0.5]], "relaxed_in": "r²SCAN", "before_relaxation": {"source": "a calculated one from the Materials Project", "space_group": "P4/nmm", "origin_choice": 2, "cell": {"a": 3.967, "c": 5.68}, "sites": [["Pu", "2c", 0.25, 0.25, 0.2169], ["O", "2a", 0.75, 0.25, 0], ["F", "2b", 0.75, 0.25, 0.5]]}}, "values": {"formation_energy_eV_per_atom": -3.835, "energy_above_hull_meV_per_atom": 0, "cohesive_energy_eV_per_atom": 6.15, "band_gap_eV": 0.56, "gap_is_direct": true, "least_direct_gap_eV": 0.56, "density_g_per_cm3": 10.25, "volume_Å3_per_atom": 15.07, "magnetic_order": "antiferromagnetic", "kind_of_order_is_decided_in_this_method": true, "net_moment_μB_per_formula_unit": 0.0, "formation_energy_with_spin_orbit_eV_per_atom": -3.803, "band_gap_with_spin_orbit_eV": 0.51, "dimensions_of_bonding": 3, "is_polar": false, "nearest_neighbours_Å": {"Pu–O": 2.34, "Pu–F": 2.57}, "neighbours": {"Pu": "4 O at 2.34 Å and 4 F at 2.57 Å [PuO₄F₄ cube]", "O": "4 Pu at 2.34 Å", "F": "4 Pu at 2.57 Å"}, "shortest_distances_of_other_pairs_Å": {"Pu–Pu": 3.74}, "lowest_mixture_of_other_formulas": [{"formula": "Pu2O3", "space_group": "Ia-3", "share_of_atoms": 0.556, "formation_energy_eV_per_atom": -3.435, "structure_is_from": "the Materials Project"}, {"formula": "PuF3", "space_group": "P6_3cm", "share_of_atoms": 0.444, "formation_energy_eV_per_atom": -4.194, "structure_is_by_analogy": true}], "energy_above_that_mixture_meV_per_atom": -63}, "measured": ["Measured on PuFO (fcc, Fm-3m): density 9.76 g/cm³.", "Measured on PuOF (tetragonal): density 9.76 g/cm³ (293 K)."], "notes_on_the_results": {"notes": ["Through its 4 O and 4 F, Pu shares edges with 12 Pu.", "Another structure of this formula, one built by analogy with a form of CeOF, in space group R-3m, lies 8 meV per atom above the crystal.", "The relaxed crystal is itself among the listed phases, one from the Materials Project, and the Materials Project or the COD lists a sample in its space group.", "A distortion to a lower symmetry strains the crystal by up to 1.7% and shifts atoms by up to 0.05 Å, which is averaged out in the structure that is given.", "The band gap is direct, at R. r²SCAN puts the filled 5f levels of plutonium too high and the empty ones too low, so the real gap may be much wider than r²SCAN's, as it was by 1.5 to 2 eV in our tests of three dioxides.", "Spin–orbit coupling changes the gap by at most a third, and on average narrows the direct gaps by under a third of the least one, so the bands are taken not to be inverted by it."]}, "run_times": {"relaxation_and_ground_state": ["r²SCAN single point, 10 runs (spin-polarised): from 13 s (6 atoms, 96 k-points) to 89 s (6 atoms, 420 k-points) on 4 vCPUs (AMD EPYC), summing to 4.9 min.", "r²SCAN single point, 6 runs (12 atoms, spin-polarised): from 18 s to 42 s (both of those: 144 k-points, light settings) on 16 vCPUs (AMD EPYC), summing to 2.6 min.", "r²SCAN relaxation, 4 runs (spin-polarised): from 37 s (6 atoms, 490 k-points, 6 steps) to 3.1 min (12 atoms, 224 k-points, 6 steps) on 16 vCPUs (AMD EPYC), summing to 7.4 min.", "r²SCAN single point with band energies (6 atoms, 420 k-points, bands at 343 k-points, spin-polarised): 43 s on 16 vCPUs (AMD EPYC).", "r²SCAN single point with band energies, 2 runs (6 atoms, spin-polarised): 49 s (126 k-points, bands at 14 k-points) and 98 s (420 k-points, bands at 5 k-points) on 4 vCPUs (AMD EPYC).", "r²SCAN+SOC single point with band energies (6 atoms, 126 k-points, bands at 14 k-points): 2.1 min on 4 vCPUs (AMD EPYC).", "r²SCAN+SOC single point with band energies (6 atoms, 126 k-points, with a search for the band edges over many further k-points): 91 s on 16 vCPUs (AMD EPYC).", "Together these used 3.9 vCPU-hours."]}}